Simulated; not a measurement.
{"formula": "SrCaFe(PO4)2", "space_group": "P-1", "property": "electric field gradients and quadrupole couplings", "method": {"name": "r²SCAN+U (U = 2.5 eV on Fe)", "program": "dft", "known_error": "In our tests on 74 crystals, none a known magnet or with a U, 83 quadrupole couplings lay typically 10% from the measured ones, but small ones can be far off, and in four salts with nearly degenerate d orbitals Fe's Mössbauer splittings were mostly 1.6 to 3 times too large."}, "notes": ["The gradients are for atoms at rest. Vzz is the tensor's principal value of largest size. A coupling is the size of eQVzz/h, for the isotope's tabulated quadrupole moment Q (Stone, IAEA, INDC(NDS)-0833, 2021). A site's number counts its element's sites in the structure's order.", "The gradients are those of the magnetic state, whose order, uneven filling of the orbitals or slight distortion can give a site a gradient or an asymmetry that the structure's symmetry forbids. Where it makes a site's atoms differ, the largest is given. An NQR line leaves out the hyperfine field of that order, which would split it.", "The remaining notes are on the crystal's structure and ground state.", "In our tests on oxides, the gap in r²SCAN with a U missed measured ones by 0.5 eV on average, and was about as often too wide as too narrow.", "r²SCAN+U can choose the wrong magnetic order, or give one to a crystal that really has none."], "caution": "Some of these results are doubtful; see the notes after them.", "structure": {"cell": {"a": 5.628, "b": 6.863, "c": 9.485, "alpha": 109.29, "beta": 101.3, "gamma": 98.47}, "sites": [["Sr", "2i", 0.2336, 0.1928, 0.438], ["Ca", "2i", 0.4858, 0.5826, 0.8378], ["Fe", "2i", 0.1296, 0.8405, 0.0582], ["P", "2i", 0.1164, 0.5843, 0.2813], ["P", "2i", 0.3398, 0.0362, 0.797], ["O", "2i", 0.079, 0.4166, 0.1155], ["O", "2i", 0.1104, 0.4573, 0.658], ["O", "2i", 0.128, 0.963, 0.865], ["O", "2i", 0.1589, 0.8035, 0.2702], ["O", "2i", 0.2384, 0.001, 0.628], ["O", "2i", 0.353, 0.5547, 0.3785], ["O", "2i", 0.4534, 0.0906, 0.1864], ["O", "2i", 0.4706, 0.271, 0.8999]], "relaxed_in": "r²SCAN+U (U = 2.5 eV on Fe)", "starting_structure": "a calculated one from the Materials Project"}, "values": {"sites": {"Sr": {"Vzz_1e21_V_per_m2": -6.38, "asymmetry": 0.84, "isotope": "87Sr", "quadrupole_coupling_size_MHz": 47.1, "highest_NQR_line_MHz": 7.38}, "Ca": {"Vzz_1e21_V_per_m2": -2.39, "asymmetry": 0.76, "isotope": "43Ca", "quadrupole_coupling_size_MHz": 2.35, "highest_NQR_line_MHz": 0.473}, "Fe": {"Vzz_1e21_V_per_m2": 15.1, "asymmetry": 0.35}, "P1": {"Vzz_1e21_V_per_m2": 2.56, "asymmetry": 0.27}, "P2": {"Vzz_1e21_V_per_m2": -2.4, "asymmetry": 0.28}, "O1": {"Vzz_1e21_V_per_m2": 9.64, "asymmetry": 0.47, "Vzz_axis": "towards a neighbouring P", "isotope": "17O", "quadrupole_coupling_size_MHz": 5.97, "highest_NQR_line_MHz": 1.72}, "O2": {"Vzz_1e21_V_per_m2": 7.99, "asymmetry": 0.12, "Vzz_axis": "towards a neighbouring P", "isotope": "17O", "quadrupole_coupling_size_MHz": 4.95, "highest_NQR_line_MHz": 1.48}, "O3": {"Vzz_1e21_V_per_m2": 9.0, "asymmetry": 0.2, "Vzz_axis": "towards a neighbouring P", "isotope": "17O", "quadrupole_coupling_size_MHz": 5.57, "highest_NQR_line_MHz": 1.66}, "O4": {"Vzz_1e21_V_per_m2": 8.81, "asymmetry": 0.5, "Vzz_axis": "towards a neighbouring P", "isotope": "17O", "quadrupole_coupling_size_MHz": 5.46, "highest_NQR_line_MHz": 1.57}, "O5": {"Vzz_1e21_V_per_m2": 8.29, "asymmetry": 0.23, "Vzz_axis": "towards a neighbouring P", "isotope": "17O", "quadrupole_coupling_size_MHz": 5.13, "highest_NQR_line_MHz": 1.52}, "O6": {"Vzz_1e21_V_per_m2": 7.85, "asymmetry": 0.12, "Vzz_axis": "towards a neighbouring P", "isotope": "17O", "quadrupole_coupling_size_MHz": 4.86, "highest_NQR_line_MHz": 1.45}, "O7": {"Vzz_1e21_V_per_m2": 8.35, "asymmetry": 0.35, "Vzz_axis": "towards a neighbouring P", "isotope": "17O", "quadrupole_coupling_size_MHz": 5.17, "highest_NQR_line_MHz": 1.51}, "O8": {"Vzz_1e21_V_per_m2": 8.19, "asymmetry": 0.36, "Vzz_axis": "towards a neighbouring P", "isotope": "17O", "quadrupole_coupling_size_MHz": 5.07, "highest_NQR_line_MHz": 1.48}}}, "ground_state": {"method": "r²SCAN+U", "program": "dft", "energy_above_hull_meV_per_atom": 15, "magnetic_order": "antiferromagnetic"}, "notes_on_the_results": {"notes": ["By Löwdin's projections, O1's p orbital along the axis of Vzz holds 1.58 electrons, and the two across it 1.80 each on average; O3's p orbital along the axis of Vzz holds 1.57 electrons, and the two across it 1.79 each on average; O4's p orbital along the axis of Vzz holds 1.57 electrons, and the two across it 1.79 each on average. These counts move charge from anions to cations, so they compare only between sites with like neighbours, and to about 0.03 electron. In our tests such counts followed large changes of a gradient, but not always those of about 10%.", "Where the asymmetry is near 1, Vzz's sign and axis say little.", "The remaining notes are on the crystal's structure and ground state.", "The lowest calculated mixture of competing phases rests on the fitted energy of Fe, with which that metal's compounds are usually off by 0.1 eV for each of its atoms, and seldom by over 0.3. Alloys and other metal-rich compounds of Fe are left out in r²SCAN+U, and one of them might lower the mixture.", "The electrons with a U may settle in several states, and this is the lowest that a search found in this cell."]}, "run_times": {"this_property": ["r²SCAN+U single point with electric field gradients (52 atoms, 80 k-points, spin-polarised): 83 s on 16 vCPUs (AMD EPYC).", "r²SCAN+U single point (52 atoms, 80 k-points, spin-polarised): 3.0 min on 16 vCPUs (AMD EPYC).", "Together these used 69 vCPU-minutes."]}}